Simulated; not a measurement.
{"formula": "LiSbF6", "space_group": "R-3", "property": "quasiparticle band gap", "method": {"name": "G₀W₀ from r²SCAN, without phonons or spin–orbit coupling, but for the values that name the coupling", "program": "dft", "known_error": "In our tests on 11 crystals to which it gave over 7 eV, G₀W₀ from r²SCAN missed the measured band gap by 0.45 eV on average and by up to 0.9, and was too wide in all five oxides and too narrow in three of four fluorides."}, "notes": ["For the gap with spin–orbit coupling, each band edge is moved as the coupling moves it in r²SCAN.", "Excitons absorb light below this gap: in our calculations on halides by 0.1 eV in a network with a narrow gap, as in PbI₂, and by 0.5 to 2.3 eV where the gap is wide or the complexes are separate, as in NaCl, LiF and Cs₂TiBr₆.", "The DFT code gives the quasiparticle levels, and our own scripts extrapolate them in plane waves and k-points and interpolate them onto a denser mesh of k-points.", "Coordinates of k are in the reciprocal axes of the conventional cell."], "caution": "Some of these results are doubtful; see the notes after them.", "values": {"band_gap_eV": 10.6, "gap_type": "direct, or nearly so", "valence_top_at": "Γ", "conduction_bottom_at": "Γ", "least_direct_gap_eV": 10.6, "numerical_error_eV": 0.1, "quasiparticle_weight_at_valence_top": 0.81, "quasiparticle_weight_at_conduction_bottom": 0.87, "gap_between_the_same_states_in_r²SCAN_eV": 6.26, "gap_between_the_same_states_with_bare_exchange_eV": 18.4, "band_gap_with_spin_orbit_eV": 10.6, "least_direct_gap_with_spin_orbit_eV": 10.6}, "structure": {"cell": {"a": 5.09, "c": 13.609}, "sites": [["Li", "3a", 0, 0, 0], ["Sb", "3b", 0, 0, 0.5], ["F", "18f", 0.0113, 0.3856, 0.2471]], "relaxed_in": "r²SCAN", "starting_structure": "a calculated one from the Materials Project"}, "ground_state": {"method": "r²SCAN", "program": "dft", "energy_above_hull_meV_per_atom": 0, "band_gap_eV": 6.25, "band_gap_with_spin_orbit_eV": 6.25, "magnetic_order": "none"}, "notes_on_the_results": {"notes": ["Other k-points, in another valley or along a flat band, lie so near an edge in energy that whether the gap is direct is too close to tell. Taken at face value, the valence band is about as high at the zone-boundary point k = (0, 0.5, 1) as at Γ.", "On 64 k-points, with the screening and the empty bands cut off at 100 eV, G₀W₀'s gap is an unconverged 10.28 eV. Extrapolating the mesh, from 27 and 64 points, changes that by −0.01 eV. Extrapolating the basis, by runs with harder PAW files and cutoffs of up to 260 eV on a coarser mesh, and by a remainder that is fitted to higher cutoffs in small cells, changes it by +0.33 eV. The numerical error is about ±0.10 eV, mostly from the basis.", "Leaving out phonons usually makes so wide a gap wider than the real one, but G₀W₀ itself can fall short here, and the two errors then partly cancel: against measured gaps with the phonons' narrowing removed, G₀W₀ from r²SCAN was 0.3 eV too narrow in MgO and 0.9 in LiF.", "Spin–orbit coupling changes r²SCAN's gap by under 0.02 eV.", "The remaining notes are on the crystal's structure and ground state.", "Learned potentials relaxed some other structures of this formula and put them higher, and DFT didn't calculate them, so one may still be lower."]}, "run_times": {"this_property": ["G₀W₀@r²SCAN quasiparticle energies with their ground state, 6 runs (8 atoms): from 6 s (2×2×2 k-mesh, 261 bands, 100 eV screening cutoff) to 33 s (2×2×2 k-mesh, 1,002 bands, 260 eV screening cutoff) on 4 vCPUs (Intel Xeon), summing to 97 s.", "r²SCAN single point with band energies, 2 runs (8 atoms, 98 k-points): 5 s (bands at 5 k-points) and 5 s (bands at 1 k-point) on 4 vCPUs.", "r²SCAN+SOC single point with band energies (8 atoms, 98 k-points, with a search for the band edges over many further k-points): 7 s on 16 vCPUs (Intel Xeon).", "Together these used 9.0 vCPU-minutes."]}}